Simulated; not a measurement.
{"step": "Ir(CH2CHCHCH2)(Cp)* → Ir(CH2CHCHCH2)* + (Cp)*", "covered_by": "O*, 12 in the cell, or 7.4 a nm²", "abbreviations": {"Cp": "cyclopentadienyl, C5H5"}, "face": "Ir(111)", "about": "Part of a network of reactions for the thermal atomic layer deposition of Ir on itself. The slab was cut from the crystal at rev-vdW-DF2's lattice (a = 3.859 Å), and is 11.1 Å thick, with its lowest 67% of atoms held. In rev-vdW-DF2's tests of this slab with Cl, CO and an adatom, a finer k-mesh than the energies' moved an energy of adsorption by up to 0.02 eV (1.0%), a wider cell (where the site was the same) by 0.05 eV (2.3%), and more held layers by 0.06 eV (2.9%), where the percentages are of those energies' mean size.", "method": "Plane-wave PAW DFT in our DFT code. rev-vdW-DF2 made the structures and vibrations, from starts that learned potentials proposed, and r²SCAN+rVV10, optB88-vdW and RPBE are single points on those structures. optB88-vdW is close kin to rev-vdW-DF2, so their agreement shows little. RPBE has no dispersion, so it binds large fragments too weakly, to the slab and to each other. A star marks what is adsorbed. Energies are electronic, with no zero-point energy unless they say so. PET-MAD ran with D3 dispersion. The slab is Ir150, with its lowest 100 atoms held, in a cell of 1.61 nm² by 30 Å, with a dipole correction. Its k-mesh is 2×2 shifted for structures and 3×3 shifted for energies, which are extrapolated from a Gaussian smearing of 0.2 eV. Each energy had a search for lower electronic states. rev-vdW-DF2's also tested for a magnet, and the other methods have spin only where it found one. In a bond or a structure the slab's atoms are marked (s) and the layer's (l), and z is from the slab's highest atom under the layer alone. Atoms count as bonded within 1.22 times the sum of their covalent radii plus 0.1 Å, and hollows of different stacking aren't told apart. Wavenumbers are with the slab held still, so by the reduced mass the stretch of a bond to one of its atoms is too low, by up to about half where that atom is much the lighter. The layer is held still too, so the stretch of a heavy atom's bond to one of its light atoms can be several times too low. The layer's copies are spectators, and whatever the equation names is added to them. Every structure has that same count, which stay whole on the slab but are arranged anew, and its energy is taken against the layer alone, as its own search arranged it, which needn't be the lowest way. What is added can squeeze the spectators into the rest of a small cell, which can cost more than on a wide face at this coverage. Only a metal atom that is added, bare or in a complex, may bond to spectators, and not if one of its ligands is their like. Any other bond to one counts as another species, and so as another step. Whether such a layer would form, or last at a process's temperature, isn't tested here. Each reactant and product is at its lowest found, in a cell of its own with the whole layer. But Ir(CH2CHCHCH2)(Cp)* was sought by landing the free molecule, so a lower form may lie behind a barrier. A path may pass through such a form, and the values still count from the given one.", "the_layer_alone_in_rev-vdW-DF2": {"copies_by_their_bonds": {"O to 3 Ir": 12}}, "search": "The learned potential PET-MAD began 64 scans, tried tops in 64 further arrangements of the spectators, and refined the lowest. DFT tried 1 of its lowest paths, and a lower one may exist. Moves between sites, of the spectators too, are taken to be faster than the step.", "known_errors": ["Against 15 barriers of small molecules on Ru, Rh, Ir and NiAl, derived from measurements (three are those of functionals that match molecular beams, one of them RPBE), the mean absolute error was 0.41 eV (46% of the mean size) in rev-vdW-DF2, 0.50 (55%) in r²SCAN+rVV10, 0.35 (39%) in optB88-vdW and 0.16 (18%) in RPBE. On average rev-vdW-DF2 put the 7 from the gas 0.56 eV (77%) too low, the 5 splittings on the surface 0.29 eV (31%) too low and the 3 recombinations 0.28 eV (22%) too high. In rev-vdW-DF2, 29 differences between them of over 0.2 eV (0.87 on average) were 58% off, and 86% had the right sign. So rev-vdW-DF2 missed our pass mark (0.2 eV and 25%, with differences under 50% off and 85% right in sign). RPBE met it. Trends between faces are barely tested. No measured case had a halogen, a precursor or a large ligand, or was on Mo or a silicide.", "In all 26 whole reactions that were checked against tabulated enthalpies (of metal halides, carbonyls and RuO₄), all four methods put the way from the gaseous precursor to the film too far uphill, by a mean 1.6 to 1.9 eV a molecule (47% to 57% of the mean size). Their spread doesn't show this error, and how it's shared among the steps is unknown.", "That check is of clean faces. Among spectators only two values were checked, water's binding among O on Ru and CO's barrier to burning among O on Rh (with 0.44 of a layer, against the measured 0.5), and the mean absolute error was 0.18 eV (20% of the mean size) in rev-vdW-DF2, 0.33 (37%) in r²SCAN+rVV10, 0.18 (21%) in optB88-vdW and 0.27 (30%) in RPBE. These are too few for a pass.", "A lower arrangement may exist. A fragment that is no step's reactant has seldom had such a start.", "Of 161 random states and tops on covered faces, a search twice as long from another seed found one lower by over 0.1 eV for 29 (18%), by 1.12 eV at most, and only a higher one for 25. It found one for 1 of the 2 that had none.", "In 14 random cases with no spin in the narrower cells, VASP's r²SCAN+rVV10 gave the saddles' heights over their two ends within 0.008 eV of this program's on average (1.0% of their mean size), and 0.04 eV at worst."], "outcome": "The top is a saddle that was converged on DFT's forces, with a negative curvature along its mode. DFT relaxations from its two sides gave the structures before and after it. Those could stop at 0.05 eV/Å, so either may be a shelf and no true minimum. It's the highest point of a path of several stages, not all of which DFT followed. The reactants are still whole on both sides of this saddle, so it only changes how they're bound. A further search went on from there towards the products, and its top lies 1.39 eV lower in rev-vdW-DF2.", "top_above_the_reactants_eV": {"covered": {"rev-vdW-DF2": 1.23, "r²SCAN+rVV10": 1.36, "optB88-vdW": 1.04, "RPBE": 1.53, "range": "0.49 eV, 38% of their mean size (0.32 eV without RPBE)"}, "clean": {"rev-vdW-DF2": 0.68, "r²SCAN+rVV10": 0.62, "optB88-vdW": 0.8, "RPBE": 1.21}}, "top_above_the_free_molecule_eV": {"covered": {"rev-vdW-DF2": 0.1, "r²SCAN+rVV10": -0.12, "optB88-vdW": -0.19, "RPBE": 1.93, "range": "2.12 eV, 362% of their mean size (0.29 eV without RPBE)", "signs": "differ"}, "clean": {"rev-vdW-DF2": -0.33, "r²SCAN+rVV10": -0.71, "optB88-vdW": -0.26, "RPBE": 1.54}}, "rise_of_the_top_from_the_clean_face_eV": {"rev-vdW-DF2": 0.43, "r²SCAN+rVV10": 0.59, "optB88-vdW": 0.08, "RPBE": 0.4, "range": "0.51 eV, 136% of their mean size (0.51 eV without RPBE)", "signs": "agree"}, "rates": {"about": "By transition-state theory, at kT/h over the highest in free energy of the top and the two sides, with no tunnelling, diffusion or count of equivalent paths. Where two fragments meet, a constant is per site, and is to be multiplied by both coverages. The adsorbate's atoms vibrate harmonically on a rigid slab, with imaginary modes and those under 50 cm⁻¹ raised to that, which understates the entropy of what is loosely bound. They leave out the layer's own vibrations and the entropy of its arrangements. The products apart have no energy here, so no rise to them is counted.", "°C": [200, 300, 400], "forward": {"rev-vdW-DF2_zero_point_change_to_the_top_eV": 0.01, "rev-vdW-DF2_prefactor_over_the_top_at_300_°C_per_s": "2.4e+13", "log10_rate_constant_per_s": {"rev-vdW-DF2": [0.1, 2.5, 4.2], "r²SCAN+rVV10": [-1.3, 1.3, 3.2], "optB88-vdW": [2.1, 4.1, 5.6], "RPBE": [-3.1, -0.2, 1.9], "range": [5.2, 4.3, 3.7], "range_without_RPBE": [3.4, 2.8, 2.4]}}, "from_the_gas": {"about": "Of an ideal gas that is trapped at every collision, and then either leaves or takes this step, on 15 sites a nm². It assumes a free way to where the path begins, which may be a ready hole in the layer, so the real chance may be orders of magnitude lower.", "collisions_per_site_and_s_at_10_Pa": [4600.0, 4200.0, 3800.0], "log10_chance_per_collision_if_the_way_in_is_free": {"rev-vdW-DF2": [-6.3, -6.0, -5.7], "r²SCAN+rVV10": [-4.0, -4.0, -4.0], "optB88-vdW": [-3.3, -3.5, -3.5], "RPBE": [-25.9, -22.1, -19.4], "range": [22.6, 18.6, 15.9], "range_without_RPBE": [3.0, 2.5, 2.2]}}}, "in_rev-vdW-DF2": {"apart": {"Ir(CH2CHCHCH2)(Cp)*": "C to 1 Ir"}, "along_the_path": {"before": {"eV_against_the_top_on_the_structures_mesh": -1.09, "parting_Ir1–C12_Å": 2.21, "bonded": "no bond to the slab"}, "top": {"eV_against_the_top_on_the_structures_mesh": 0.0, "parting_Ir1–C12_Å": 2.13, "bonded": "no bond to the slab"}, "after": {"eV_against_the_top_on_the_structures_mesh": -0.88, "parting_Ir1–C12_Å": 2.22, "bonded": "Ir to 2 Ir; Ir to a spectator's O"}}, "at_the_top": {"bonds_to_the_slab_Å": "none, and the nearest contact is 2.57 Å", "own_bonds_Å": {"Ir1–C2": 2.08, "Ir1–C5": 2.18, "C2–C5": 1.44, "Ir1–C7": 2.2, "C5–C7": 1.43, "Ir1–C9": 2.12, "C7–C9": 1.43, "Ir1–C12": 2.13, "Ir1–C14": 2.29, "C12–C14": 1.44, "C14–C16": 1.44, "C16–C18": 1.4, "C12–C20": 1.44, "C18–C20": 1.41}, "bader_charge_e": 0.76, "bader_charges_e": {"Ir1": 0.59, "C2": -0.07, "C5": -0.07, "C7": -0.07, "C9": -0.07, "C12": -0.1, "C14": -0.13, "C16": -0.03, "C18": -0.02, "C20": -0.06}, "work_function_eV": {"the_layer_alone": 6.26, "with_it": 4.74}, "wavenumbers_cm-1": "103i 24 33 54 61 87 98 118 137 171 190 286 315 367 428 463 495 532 594 634 728 784 801 806 814 835 836 865 875 892 895 941 981 996 1001 1011 1035 1038 1048 1053 1104 1160 1193 1243 1302 1326 1350 1392 1411 1424 1442 1459 2985 3001 3067 3080 3085 3110 3122 3135 3140 3149 3169", "to_the_nearest_spectators_Å": ["H8–O(l) 2.33", "H19–O(l) 2.33", "H15–O(l) 2.39"], "structure_Å": "Ir1 0.00 0.00 3.15; C2 0.10 1.93 3.92; H3 -0.04 1.93 5.01; H4 0.94 2.55 3.58; C5 -1.05 1.91 3.05; H6 -1.13 2.57 2.19; C7 -2.01 0.87 3.26; H8 -2.81 0.69 2.54; C9 -1.76 -0.03 4.33; H10 -1.50 0.34 5.33; H11 -2.34 -0.96 4.33; C12 1.24 -0.63 4.76; H13 1.26 0.08 5.59; C14 2.14 -0.64 3.64; H15 2.91 0.09 3.43; C16 2.11 -1.98 3.10; H17 2.77 -2.36 2.33; C18 1.11 -2.72 3.76; H19 0.80 -3.73 3.50; C20 0.55 -1.90 4.76; H21 -0.23 -2.19 5.45; O(l) -4.71 0.49 1.20; O(l) 0.92 -4.26 1.23; O(l) 3.64 0.52 1.19"}}, "notes": ["On the clean face, the saddle's mode hardly changes the reacting Ir–C distance, so it's mainly another motion, such as a turn, a slide or an approach to the slab.", "The two faces' tops are bound in unlike ways, so their difference includes a change of path.", "In RPBE the reactant lies above the free molecule at this structure, so barriers and rates from that state mean little there."], "doubts": ["The barrier to getting through the layer from the gas has no estimate here, and may be what limits this step."], "run_times": ["a search for a fragment's layers with the learned potential PET-MAD (179 atoms): 2,130 s on 16 vCPUs (AMD EPYC).", "anneals by molecular dynamics, and relaxations with a learned potential, and not DFT (162 atoms): 146 s on one shared H100.", "relaxations with a learned potential, and not DFT (162 atoms): 1 s on one shared H100.", "rev-vdW-DF2 relaxation of a slab in our DFT code, 4 runs (162 atoms): 179 to 242 s each on 16 vCPUs (AMD EPYC).", "a run of our DFT code that needed more memory, 3 runs (162 to 183 atoms): 199 to 642 s each on 16 vCPUs (AMD EPYC, Intel Xeon).", "rev-vdW-DF2 single point on a slab in our DFT code, with a search for lower electronic states, 3 runs (162 to 183 atoms): 768 to 1,369 s each on 32 vCPUs (AMD EPYC, Intel Xeon).", "a search for a fragment's poses with the learned potential PET-MAD (171 atoms): 1,483 s on 16 vCPUs (Intel Xeon).", "a search for a step's saddles with the learned potential PET-MAD, 3 runs (171 to 183 atoms): 4,284 to 8,864 s each on 16 vCPUs (AMD EPYC, Intel Xeon).", "a search for a fragment's poses among spectators with the learned potential PET-MAD (183 atoms): 554 s on 16 vCPUs (Intel Xeon).", "rev-vdW-DF2 search for a saddle and its ends in our DFT code, with the learned potential PET-MAD choosing the steps, 2 runs (183 atoms): 4,314 to 5,150 s each on 16 vCPUs (AMD EPYC, Intel Xeon).", "r²SCAN+rVV10 single point on a slab in our DFT code, with a search for lower electronic states, 2 runs (162 to 183 atoms): 582 to 1,054 s each on 16 vCPUs (AMD EPYC, Intel Xeon).", "optB88-vdW single point on a slab in our DFT code, with a search for lower electronic states, 2 runs (162 to 183 atoms): 310 to 315 s each on 16 vCPUs (AMD EPYC, Intel Xeon).", "RPBE single point on a slab in our DFT code, with a search for lower electronic states, 2 runs (162 to 183 atoms): 204 to 484 s each on 16 vCPUs (Intel Xeon).", "rev-vdW-DF2 single point on a slab in our DFT code, with a search for lower electronic states (162 atoms): 308 s on 16 vCPUs (Intel Xeon).", "rev-vdW-DF2 force constants of an adsorbate by finite differences in our DFT code, 4 runs (183 atoms): 1,914 to 4,539 s each on 16 vCPUs (AMD EPYC, Intel Xeon)."]}